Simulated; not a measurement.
{"formula": "CuNiO2", "space_group": "C2/m", "property": "lattice thermal conductivity", "of": {"temperature_K": 300}, "method": {"name": "the phonons' Boltzmann equation with three-phonon, four-phonon and isotope scattering but none by spins, and wave-like tunnelling between branches, on forces from r²SCAN+U", "program": "The DFT code, phono3py 4.13 and FourPhonon 1.3, with our own scripts for the force constants", "known_error": "In our test of r²SCAN near 300 K on 44 crystals that are bonded in three dimensions, it lay typically 13% above single crystals' measured values and 50% above polycrystals', and one in ten was off by a factor of 2. None of those was a metal or a magnet, or held hydrogen."}, "notes": ["The crystal is taken as perfectly ordered, and any mixing of its elements on one kind of site, as in a solid solution, would usually lower the conductivity, and greatly if their masses differ widely.", "The conductivity is a mean over directions, for the perfect lattice as it is at 0 K, whether or not that survives to this temperature.", "The force constants were fitted to the forces in 140 randomly displaced supercells, with Born charges found by perturbation theory with PBEsol+U, on the crystal as relaxed in that.", "The forces are those of its antiferromagnetic order at 0 K. Heat that the spins carry is left out, and so is their scattering of phonons. In our test at 300 K, MnF₂, MnO and MnTe, and NiO and Fe₂O₃ with a U, came out at 0.7 to 1.4 times their measured conductivities, but Cr₂O₃ at 3.4 times.", "The strongest bonds set the cubic forces' share, which says little of a loosely held atom.", "The carriers' medians are weighted by the heat that each mode carries, and that of the free path needn't be the product of the other two. These medians follow whichever modes still carry the heat, so more scattering can raise them.", "Branches are counted from the lowest at each wavevector.", "The phonons' mesh has 3,762 wavevectors, and a listed mode's share of the heat is that of all its equivalent wavevectors together. The modes nearest Γ also stand for the longer waves that the mesh misses, so their shares, and those of the lowest frequencies, depend on the mesh.", "Tunnelling between branches is in the conductivity, and is left out of the shares of the heat and of the medians. Tunnelling isn't calculated again for any figure in grains, with one isotope or without four-phonon scattering.", "The grains' walls are taken to scatter every phonon.", "The heat capacity and the diffusivity too are the vibrations' alone.", "Wavevectors q are in the reciprocal axes of the conventional cell.", "The remaining notes are on the crystal's structure and ground state.", "r²SCAN binds monovalent Cu in oxides too weakly against divalent Cu and the metal, by about 0.1 eV for each Cu atom in our test against measurement. So it makes Cu₂O unstable against CuO and Cu, though the real one is stable.", "r²SCAN+U can choose the wrong magnetic order, or give one to a crystal that really has none."], "caution": "The crystal's structure or ground state is in some doubt; see the notes after the results.", "structure": {"cell": {"a": 5.461, "b": 2.824, "c": 5.595, "beta": 116.79}, "sites": [["Cu", "2a", 0, 0, 0], ["Ni", "2c", 0, 0, 0.5], ["O", "4i", 0.4191, 0, 0.7313]], "relaxed_in": "r²SCAN+U (U = 2.4 eV on Ni)", "starting_structure": "a calculated one from the Materials Project"}, "values": {"conductivity_W_per_m_K": 29, "conductivity_by_axis_W_per_m_K": {"a": 23, "b": 32, "c": 31}, "principal_conductivities_W_per_m_K": [22, 31, 32], "isotopically_pure_conductivity_W_per_m_K": 29, "conductivity_in_100_nm_grains_W_per_m_K": 15, "lattice_thermal_diffusivity_mm2_per_s": 8.2, "isochoric_heat_capacity_MJ_per_m3_K": 3.47, "heat_carriers": {"median_free_path_nm": 78, "median_speed_km_per_s": 3.5, "median_lifetime_ps": 20, "percent_of_heat_capacity_that_carries_half_the_heat": 1.1}, "frequency_below_which_heat_is_carried_cm-1": {"50%": 84, "90%": 213}, "percent_of_heat_by_frequency_cm-1": {"0 to 50": 31, "50 to 100": 27, "100 to 150": 17, "150 to 200": 12, "200 to 250": 6, "250 to 300": 2, "over 300": 4}, "percent_of_heat_by_branch": {"1": 32, "2": 27, "3": 24, "4": 6, "5": 5, "6": 2, "7 to 12": 3}, "modes_that_carry_the_most_heat": [{"branch": 1, "at": "q = (1/11, 0, 0)", "equivalent_wavevectors": 2, "frequency_cm-1": 18, "speed_km_per_s": 4.7, "lifetime_ps": 580, "percent_of_heat": 4.4}, {"branch": 2, "at": "q = (1/11, 1/19, −1/9)", "equivalent_wavevectors": 4, "frequency_cm-1": 35, "speed_km_per_s": 3.8, "lifetime_ps": 310, "percent_of_heat": 2.9}, {"branch": 2, "at": "q = (0, 1/19, 1/9)", "equivalent_wavevectors": 4, "frequency_cm-1": 38, "speed_km_per_s": 4.0, "lifetime_ps": 230, "percent_of_heat": 2.3}, {"branch": 3, "at": "q = (1/11, 0, 0)", "equivalent_wavevectors": 2, "frequency_cm-1": 32, "speed_km_per_s": 5.3, "lifetime_ps": 230, "percent_of_heat": 2.2}, {"branch": 1, "at": "q = (0, 1/19, 0)", "equivalent_wavevectors": 2, "frequency_cm-1": 18, "speed_km_per_s": 3.0, "lifetime_ps": 540, "percent_of_heat": 1.7}, {"branch": 3, "at": "q = (1/11, 1/19, 0)", "equivalent_wavevectors": 4, "frequency_cm-1": 56, "speed_km_per_s": 6.9, "lifetime_ps": 58, "percent_of_heat": 1.7}, {"branch": 3, "at": "q = (1/11, 0, −1/9)", "equivalent_wavevectors": 2, "frequency_cm-1": 47, "speed_km_per_s": 6.9, "lifetime_ps": 86, "percent_of_heat": 1.6}, {"branch": 2, "at": "q = (1/11, 0, 0)", "equivalent_wavevectors": 2, "frequency_cm-1": 18, "speed_km_per_s": 3.0, "lifetime_ps": 480, "percent_of_heat": 1.4}], "heat_capacity_weighted_anharmonic_linewidth_percent_of_frequency": 1.4, "cubic_forces_at_classical_thermal_displacements_percent_of_harmonic": 18, "four_phonon_percent_of_heat_carrying_phonons_scattering": 6, "tunnelling_percent_of_conductivity": 1}, "ground_state": {"method": "r²SCAN+U", "program": "dft", "energy_above_hull_meV_per_atom": 31, "magnetic_order": "antiferromagnetic"}, "notes_on_the_results": {"notes": ["The direction of the lowest principal value lies 5° from the normal to b and c.", "The conductivity would be 6% higher without four-phonon scattering, and 1% lower in the relaxation-time approximation.", "Our own correction for the longest sound waves, which phono3py's mesh samples poorly, gives 11% of the conductivity.", "A separate calculation of its harmonic spectrum, by frozen waves, found no imaginary mode at its own wavevectors.", "The remaining notes are on the crystal's structure and ground state.", "The crystal has moments on Cu, which has no U, and in our tests on such compounds the gap in r²SCAN+U was typically a third of HSE06's."]}, "run_times": {"this_property": ["Drawing of randomly displaced supercells: 2 s on 4 vCPUs (AMD EPYC).", "r²SCAN+U single point, 134 runs (spin-polarised): from 25 s (24 atoms, 3×3×3 k-mesh) to 3.3 min (40 atoms, 18 k-points) on 16 vCPUs, summing to 3.0 h.", "r²SCAN+U single point, 10 runs (24 atoms, spin-polarised): from 51 s (18 k-points) to 2.7 min (24 k-points) on 4 vCPUs, summing to 19 min.", "PBEsol+U single point, 5 runs (8 atoms, spin-polarised): from 5 s (120 k-points) to 57 s (480 k-points) on 4 vCPUs, summing to 1.7 min.", "PBEsol+U search for the lowest filling of the orbitals, 2 runs (8 atoms, 45 k-points, spin-polarised, light settings): 2 to 8 s each on 4 vCPUs.", "PBEsol+U relaxation (8 atoms, 120 k-points, spin-polarised, 8 steps): 31 s on 4 vCPUs (AMD EPYC).", "PBEsol+U single point with band energies (8 atoms, 480 k-points, bands at 229 k-points, spin-polarised): 16 s on 16 vCPUs (Intel Xeon).", "PBEsol+U single point with band energies, 2 runs (8 atoms, 480 k-points, spin-polarised): 51 s (bands at 54 k-points) and 54 s (bands at 41 k-points) on 4 vCPUs (Intel Xeon).", "PBEsol+U DFPT permittivity and Born charges with their ground state (8 atoms, 180 k-points, 720-point k-mesh for the field's response in a reduced basis, spin-polarised): 3.6 min on 16 vCPUs (Intel Xeon).", "phono3py and FourPhonon, phonon Boltzmann transport with three-phonon scattering and randomly sampled four-phonon processes, after a fit of force constants to given forces (4 atoms, 3,762 three-phonon q-points): 6.7 min on 16 vCPUs (AMD EPYC).", "Together these used 52 vCPU-hours."]}}